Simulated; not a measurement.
{"formula": "BeSiN2", "space_group": "Pna2_1", "property": "stiffness", "units": {"bulk modulus": "GPa", "isotropic shear modulus": "GPa", "isotropic Young's modulus": "GPa", "elastic constant C₁₁": "GPa", "elastic constant C₁₂": "GPa", "elastic constant C₁₃": "GPa", "elastic constant C₃₃": "GPa", "elastic constant C₄₄": "GPa", "elastic constant C₆₆": "GPa"}, "notes": ["The starting structure is a measured one from the Crystallography Open Database, with 16 atoms in the primitive cell.", "A method without structure_from relaxed the crystal itself. Its time sums all of its runs on this crystal, with any search of magnetic orders. A method with structure_from starts from that ground state, whose runs its time leaves out, and so does one with relaxed_again_from, which then relaxes the crystal by its own method. Runs on elements and free atoms, which many crystals share, are mostly left out too. Machines differ, so like runs' times can differ severalfold. K-points are counted before symmetry."], "calculated": {"learned potentials": [{"method": "PET-MAD, Reuss's bound at 300 K, on a structure that the potential relaxed and DFT didn't", "program": "the learned potential PET-MAD", "relaxed_again_from": "r²SCAN", "calculation": "quasi-harmonic phonons in a learned potential", "values": {"bulk modulus": 217}, "details": {"bulk modulus": "and 227.0 at 0 K without vibrations"}, "vCPU_hours": 0.39, "longest_run": "The learned potential PET-MAD, relaxation, and quasi-harmonic phonons in supercells (16-atom unit cell): 5.5 min on 4 vCPUs (AMD EPYC)"}, {"method": "PET-OMAD, Reuss's bound at 300 K, on a structure that the potential relaxed and DFT didn't", "program": "the learned potential PET-OMAD", "relaxed_again_from": "r²SCAN", "calculation": "quasi-harmonic phonons in a learned potential", "values": {"bulk modulus": 213}, "details": {"bulk modulus": "and 221.7 at 0 K without vibrations"}, "vCPU_hours": 0.3, "longest_run": "The learned potential PET-OMAD, relaxation, and quasi-harmonic phonons in supercells (16-atom unit cell): 4.3 min on 4 vCPUs (AMD EPYC)"}, {"method": "PET-OMat, Reuss's bound at 300 K, on a structure that the potential relaxed and DFT didn't", "program": "the learned potential PET-OMat", "relaxed_again_from": "r²SCAN", "calculation": "quasi-harmonic phonons in a learned potential", "values": {"bulk modulus": 218}, "details": {"bulk modulus": "and 222.3 at 0 K without vibrations"}, "vCPU_hours": 0.3, "longest_run": "The learned potential PET-OMat, relaxation, and quasi-harmonic phonons in supercells (16-atom unit cell): 4.3 min on 4 vCPUs (AMD EPYC)"}], "the local density approximation": [{"method": "LDA", "program": "our DFT code", "structure_from": "LDA", "calculation": "small strains", "values": {"bulk modulus": 239, "isotropic shear modulus": 181, "isotropic Young's modulus": 434, "isotropic Poisson's ratio": 0.198, "elastic constant C₁₁": 521, "elastic constant C₁₂": 132, "elastic constant C₁₃": 87.4, "elastic constant C₃₃": 539, "elastic constant C₄₄": 160, "elastic constant C₆₆": 188}, "details": {"elastic constant C₁₁": "with a, b and c as the axes of 4.94, 5.69 and 4.64 Å", "elastic constant C₁₂": "with a, b and c as the axes of 4.94, 5.69 and 4.64 Å", "elastic constant C₁₃": "with a, b and c as the axes of 4.94, 5.69 and 4.64 Å", "elastic constant C₃₃": "with a, b and c as the axes of 4.94, 5.69 and 4.64 Å", "elastic constant C₄₄": "with a, b and c as the axes of 4.94, 5.69 and 4.64 Å", "elastic constant C₆₆": "with a, b and c as the axes of 4.94, 5.69 and 4.64 Å"}, "vCPU_hours": 0.26, "longest_run": "Our DFT code, LDA relaxation in a fixed cell for the elastic constants (16 atoms, 150 k-points, 5 steps): 17 s on 16 vCPUs (AMD EPYC)"}], "GGAs": [{"method": "AM05", "program": "VASP 6.6.1", "structure_from": "AM05", "calculation": "small strains", "values": {"bulk modulus": 227, "isotropic shear modulus": 173, "isotropic Young's modulus": 414, "isotropic Poisson's ratio": 0.195, "elastic constant C₁₁": 496, "elastic constant C₁₂": 124, "elastic constant C₁₃": 82.1, "elastic constant C₃₃": 511, "elastic constant C₄₄": 154, "elastic constant C₆₆": 180}, "details": {"elastic constant C₁₁": "with a, b and c as the axes of 4.97, 5.75 and 4.67 Å", "elastic constant C₁₂": "with a, b and c as the axes of 4.97, 5.75 and 4.67 Å", "elastic constant C₁₃": "with a, b and c as the axes of 4.97, 5.75 and 4.67 Å", "elastic constant C₃₃": "with a, b and c as the axes of 4.97, 5.75 and 4.67 Å", "elastic constant C₄₄": "with a, b and c as the axes of 4.97, 5.75 and 4.67 Å", "elastic constant C₆₆": "with a, b and c as the axes of 4.97, 5.75 and 4.67 Å"}}, {"method": "BLYP", "program": "our DFT code", "structure_from": "BLYP", "calculation": "small strains", "values": {"bulk modulus": 211, "isotropic shear modulus": 176, "isotropic Young's modulus": 414, "isotropic Poisson's ratio": 0.174, "elastic constant C₁₁": 482, "elastic constant C₁₂": 105, "elastic constant C₁₃": 66.7, "elastic constant C₃₃": 493, "elastic constant C₄₄": 158, "elastic constant C₆₆": 184}, "details": {"elastic constant C₁₁": "with a, b and c as the axes of 5.03, 5.81 and 4.73 Å", "elastic constant C₁₂": "with a, b and c as the axes of 5.03, 5.81 and 4.73 Å", "elastic constant C₁₃": "with a, b and c as the axes of 5.03, 5.81 and 4.73 Å", "elastic constant C₃₃": "with a, b and c as the axes of 5.03, 5.81 and 4.73 Å", "elastic constant C₄₄": "with a, b and c as the axes of 5.03, 5.81 and 4.73 Å", "elastic constant C₆₆": "with a, b and c as the axes of 5.03, 5.81 and 4.73 Å"}, "vCPU_hours": 0.35, "longest_run": "Our DFT code, BLYP relaxation in a fixed cell for the elastic constants (16 atoms, 150 k-points, 4 steps): 24 s on 16 vCPUs (Intel Xeon)"}, {"method": "PBE", "program": "our DFT code", "structure_from": "PBE", "calculation": "small strains", "values": {"bulk modulus": 220, "isotropic shear modulus": 173, "isotropic Young's modulus": 411, "isotropic Poisson's ratio": 0.189, "elastic constant C₁₁": 488, "elastic constant C₁₂": 117, "elastic constant C₁₃": 76.5, "elastic constant C₃₃": 502, "elastic constant C₄₄": 154, "elastic constant C₆₆": 180}, "details": {"elastic constant C₁₁": "with a, b and c as the axes of 5.00, 5.78 and 4.70 Å", "elastic constant C₁₂": "with a, b and c as the axes of 5.00, 5.78 and 4.70 Å", "elastic constant C₁₃": "with a, b and c as the axes of 5.00, 5.78 and 4.70 Å", "elastic constant C₃₃": "with a, b and c as the axes of 5.00, 5.78 and 4.70 Å", "elastic constant C₄₄": "with a, b and c as the axes of 5.00, 5.78 and 4.70 Å", "elastic constant C₆₆": "with a, b and c as the axes of 5.00, 5.78 and 4.70 Å"}, "vCPU_hours": 0.24, "longest_run": "Our DFT code, PBE relaxation in a fixed cell for the elastic constants (16 atoms, 150 k-points, 5 steps): 11 s on 16 vCPUs (Intel Xeon)"}, {"method": "PBEsol", "program": "our DFT code", "structure_from": "PBEsol", "calculation": "small strains", "values": {"bulk modulus": 228, "isotropic shear modulus": 174, "isotropic Young's modulus": 416, "isotropic Poisson's ratio": 0.197, "elastic constant C₁₁": 498, "elastic constant C₁₂": 126, "elastic constant C₁₃": 83.1, "elastic constant C₃₃": 515, "elastic constant C₄₄": 154, "elastic constant C₆₆": 180}, "details": {"elastic constant C₁₁": "with a, b and c as the axes of 4.97, 5.74 and 4.67 Å", "elastic constant C₁₂": "with a, b and c as the axes of 4.97, 5.74 and 4.67 Å", "elastic constant C₁₃": "with a, b and c as the axes of 4.97, 5.74 and 4.67 Å", "elastic constant C₃₃": "with a, b and c as the axes of 4.97, 5.74 and 4.67 Å", "elastic constant C₄₄": "with a, b and c as the axes of 4.97, 5.74 and 4.67 Å", "elastic constant C₆₆": "with a, b and c as the axes of 4.97, 5.74 and 4.67 Å"}, "vCPU_hours": 0.32, "longest_run": "Our DFT code, PBEsol relaxation in a fixed cell for the elastic constants (16 atoms, 150 k-points, 5 steps): 25 s on 16 vCPUs (Intel Xeon)"}, {"method": "PBEsol, Reuss's bound at 300 K, on the crystal relaxed again in that", "program": "Our DFT code; the learned potential PET-OMAD; the learned potential PET-MAD; the learned potential PET-OMat", "relaxed_again_from": "r²SCAN", "calculation": "quasi-harmonic phonons", "notes": ["Learned potentials only chose its wavevectors and screened its stability."], "values": {"bulk modulus": 220}, "details": {"bulk modulus": "and 228.4 at 0 K without vibrations"}, "vCPU_hours": 1.6, "longest_run": "Our DFT code, PBEsol single point (32 atoms, 36 k-points): 25 s on 4 vCPUs (AMD EPYC)"}, {"method": "revPBE", "program": "our DFT code", "structure_from": "revPBE", "calculation": "small strains", "values": {"bulk modulus": 213, "isotropic shear modulus": 170, "isotropic Young's modulus": 402, "isotropic Poisson's ratio": 0.186, "elastic constant C₁₁": 476, "elastic constant C₁₂": 112, "elastic constant C₁₃": 73.1, "elastic constant C₃₃": 488, "elastic constant C₄₄": 152, "elastic constant C₆₆": 177}, "details": {"elastic constant C₁₁": "with a, b and c as the axes of 5.02, 5.80 and 4.72 Å", "elastic constant C₁₂": "with a, b and c as the axes of 5.02, 5.80 and 4.72 Å", "elastic constant C₁₃": "with a, b and c as the axes of 5.02, 5.80 and 4.72 Å", "elastic constant C₃₃": "with a, b and c as the axes of 5.02, 5.80 and 4.72 Å", "elastic constant C₄₄": "with a, b and c as the axes of 5.02, 5.80 and 4.72 Å", "elastic constant C₆₆": "with a, b and c as the axes of 5.02, 5.80 and 4.72 Å"}, "vCPU_hours": 0.32, "longest_run": "Our DFT code, revPBE relaxation in a fixed cell for the elastic constants (16 atoms, 150 k-points, 4 steps): 25 s on 16 vCPUs (Intel Xeon)"}, {"method": "RPBE", "program": "our DFT code", "structure_from": "RPBE", "calculation": "small strains", "values": {"bulk modulus": 212, "isotropic shear modulus": 169, "isotropic Young's modulus": 400, "isotropic Poisson's ratio": 0.185, "elastic constant C₁₁": 472, "elastic constant C₁₂": 111, "elastic constant C₁₃": 72.1, "elastic constant C₃₃": 484, "elastic constant C₄₄": 151, "elastic constant C₆₆": 176}, "details": {"elastic constant C₁₁": "with a, b and c as the axes of 5.03, 5.81 and 4.73 Å", "elastic constant C₁₂": "with a, b and c as the axes of 5.03, 5.81 and 4.73 Å", "elastic constant C₁₃": "with a, b and c as the axes of 5.03, 5.81 and 4.73 Å", "elastic constant C₃₃": "with a, b and c as the axes of 5.03, 5.81 and 4.73 Å", "elastic constant C₄₄": "with a, b and c as the axes of 5.03, 5.81 and 4.73 Å", "elastic constant C₆₆": "with a, b and c as the axes of 5.03, 5.81 and 4.73 Å"}, "vCPU_hours": 0.22, "longest_run": "Our DFT code, RPBE relaxation in a fixed cell for the elastic constants (16 atoms, 150 k-points, 5 steps): 9 s on 16 vCPUs (AMD EPYC)"}], "GGAs with dispersion forces": [{"method": "BEEF-vdW", "program": "VASP 6.6.1", "structure_from": "BEEF-vdW", "calculation": "small strains", "values": {"bulk modulus": 219, "isotropic shear modulus": 178, "isotropic Young's modulus": 419, "isotropic Poisson's ratio": 0.181, "elastic constant C₁₁": 491, "elastic constant C₁₂": 116, "elastic constant C₁₃": 69.7, "elastic constant C₃₃": 508, "elastic constant C₄₄": 157, "elastic constant C₆₆": 186}, "details": {"elastic constant C₁₁": "with a, b and c as the axes of 5.00, 5.78 and 4.70 Å", "elastic constant C₁₂": "with a, b and c as the axes of 5.00, 5.78 and 4.70 Å", "elastic constant C₁₃": "with a, b and c as the axes of 5.00, 5.78 and 4.70 Å", "elastic constant C₃₃": "with a, b and c as the axes of 5.00, 5.78 and 4.70 Å", "elastic constant C₄₄": "with a, b and c as the axes of 5.00, 5.78 and 4.70 Å", "elastic constant C₆₆": "with a, b and c as the axes of 5.00, 5.78 and 4.70 Å"}}, {"method": "optB86b-vdW", "program": "VASP 6.6.1", "structure_from": "optB86b-vdW", "calculation": "small strains", "values": {"bulk modulus": 225, "isotropic shear modulus": 176, "isotropic Young's modulus": 418, "isotropic Poisson's ratio": 0.19, "elastic constant C₁₁": 498, "elastic constant C₁₂": 121, "elastic constant C₁₃": 76.8, "elastic constant C₃₃": 515, "elastic constant C₄₄": 155, "elastic constant C₆₆": 182}, "details": {"elastic constant C₁₁": "with a, b and c as the axes of 4.99, 5.76 and 4.69 Å", "elastic constant C₁₂": "with a, b and c as the axes of 4.99, 5.76 and 4.69 Å", "elastic constant C₁₃": "with a, b and c as the axes of 4.99, 5.76 and 4.69 Å", "elastic constant C₃₃": "with a, b and c as the axes of 4.99, 5.76 and 4.69 Å", "elastic constant C₄₄": "with a, b and c as the axes of 4.99, 5.76 and 4.69 Å", "elastic constant C₆₆": "with a, b and c as the axes of 4.99, 5.76 and 4.69 Å"}}, {"method": "optB88-vdW", "program": "VASP 6.6.1", "structure_from": "optB88-vdW", "calculation": "small strains", "values": {"bulk modulus": 223, "isotropic shear modulus": 178, "isotropic Young's modulus": 422, "isotropic Poisson's ratio": 0.185, "elastic constant C₁₁": 498, "elastic constant C₁₂": 118, "elastic constant C₁₃": 73.4, "elastic constant C₃₃": 517, "elastic constant C₄₄": 158, "elastic constant C₆₆": 186}, "details": {"elastic constant C₁₁": "with a, b and c as the axes of 4.99, 5.77 and 4.70 Å", "elastic constant C₁₂": "with a, b and c as the axes of 4.99, 5.77 and 4.70 Å", "elastic constant C₁₃": "with a, b and c as the axes of 4.99, 5.77 and 4.70 Å", "elastic constant C₃₃": "with a, b and c as the axes of 4.99, 5.77 and 4.70 Å", "elastic constant C₄₄": "with a, b and c as the axes of 4.99, 5.77 and 4.70 Å", "elastic constant C₆₆": "with a, b and c as the axes of 4.99, 5.77 and 4.70 Å"}}, {"method": "PBE+D3", "program": "our DFT code", "structure_from": "PBE+D3", "calculation": "small strains", "values": {"bulk modulus": 231, "isotropic shear modulus": 178, "isotropic Young's modulus": 425, "isotropic Poisson's ratio": 0.193, "elastic constant C₁₁": 506, "elastic constant C₁₂": 126, "elastic constant C₁₃": 80.5, "elastic constant C₃₃": 524, "elastic constant C₄₄": 158, "elastic constant C₆₆": 185}, "details": {"elastic constant C₁₁": "with a, b and c as the axes of 4.96, 5.73 and 4.66 Å", "elastic constant C₁₂": "with a, b and c as the axes of 4.96, 5.73 and 4.66 Å", "elastic constant C₁₃": "with a, b and c as the axes of 4.96, 5.73 and 4.66 Å", "elastic constant C₃₃": "with a, b and c as the axes of 4.96, 5.73 and 4.66 Å", "elastic constant C₄₄": "with a, b and c as the axes of 4.96, 5.73 and 4.66 Å", "elastic constant C₆₆": "with a, b and c as the axes of 4.96, 5.73 and 4.66 Å"}, "vCPU_hours": 0.3, "longest_run": "Our DFT code, PBE+D3 relaxation in a fixed cell for the elastic constants (16 atoms, 150 k-points, 5 steps): 23 s on 16 vCPUs (Intel Xeon)"}, {"method": "rev-vdW-DF2", "program": "VASP 6.6.1", "structure_from": "rev-vdW-DF2", "calculation": "small strains", "values": {"bulk modulus": 224, "isotropic shear modulus": 176, "isotropic Young's modulus": 419, "isotropic Poisson's ratio": 0.189, "elastic constant C₁₁": 498, "elastic constant C₁₂": 120, "elastic constant C₁₃": 76.0, "elastic constant C₃₃": 516, "elastic constant C₄₄": 156, "elastic constant C₆₆": 183}, "details": {"elastic constant C₁₁": "with a, b and c as the axes of 4.99, 5.76 and 4.69 Å", "elastic constant C₁₂": "with a, b and c as the axes of 4.99, 5.76 and 4.69 Å", "elastic constant C₁₃": "with a, b and c as the axes of 4.99, 5.76 and 4.69 Å", "elastic constant C₃₃": "with a, b and c as the axes of 4.99, 5.76 and 4.69 Å", "elastic constant C₄₄": "with a, b and c as the axes of 4.99, 5.76 and 4.69 Å", "elastic constant C₆₆": "with a, b and c as the axes of 4.99, 5.76 and 4.69 Å"}}, {"method": "revPBE+D3", "program": "our DFT code", "structure_from": "revPBE+D3", "calculation": "small strains", "values": {"bulk modulus": 235, "isotropic shear modulus": 180, "isotropic Young's modulus": 430, "isotropic Poisson's ratio": 0.194, "elastic constant C₁₁": 514, "elastic constant C₁₂": 130, "elastic constant C₁₃": 81.0, "elastic constant C₃₃": 534, "elastic constant C₄₄": 159, "elastic constant C₆₆": 186}, "details": {"elastic constant C₁₁": "with a, b and c as the axes of 4.94, 5.70 and 4.64 Å", "elastic constant C₁₂": "with a, b and c as the axes of 4.94, 5.70 and 4.64 Å", "elastic constant C₁₃": "with a, b and c as the axes of 4.94, 5.70 and 4.64 Å", "elastic constant C₃₃": "with a, b and c as the axes of 4.94, 5.70 and 4.64 Å", "elastic constant C₄₄": "with a, b and c as the axes of 4.94, 5.70 and 4.64 Å", "elastic constant C₆₆": "with a, b and c as the axes of 4.94, 5.70 and 4.64 Å"}, "vCPU_hours": 0.36, "longest_run": "Our DFT code, revPBE+D3 relaxation in a fixed cell for the elastic constants (16 atoms, 150 k-points, 5 steps): 26 s on 16 vCPUs (Intel Xeon)"}, {"method": "rVV10", "program": "VASP 6.6.1", "structure_from": "rVV10", "calculation": "small strains", "values": {"bulk modulus": 216, "isotropic shear modulus": 175, "isotropic Young's modulus": 414, "isotropic Poisson's ratio": 0.181, "elastic constant C₁₁": 486, "elastic constant C₁₂": 112, "elastic constant C₁₃": 69.3, "elastic constant C₃₃": 503, "elastic constant C₄₄": 156, "elastic constant C₆₆": 183}, "details": {"elastic constant C₁₁": "with a, b and c as the axes of 5.01, 5.79 and 4.72 Å", "elastic constant C₁₂": "with a, b and c as the axes of 5.01, 5.79 and 4.72 Å", "elastic constant C₁₃": "with a, b and c as the axes of 5.01, 5.79 and 4.72 Å", "elastic constant C₃₃": "with a, b and c as the axes of 5.01, 5.79 and 4.72 Å", "elastic constant C₄₄": "with a, b and c as the axes of 5.01, 5.79 and 4.72 Å", "elastic constant C₆₆": "with a, b and c as the axes of 5.01, 5.79 and 4.72 Å"}}, {"method": "vdW-DF-cx", "program": "VASP 6.6.1", "structure_from": "vdW-DF-cx", "calculation": "small strains", "values": {"bulk modulus": 223, "isotropic shear modulus": 173, "isotropic Young's modulus": 412, "isotropic Poisson's ratio": 0.192, "elastic constant C₁₁": 492, "elastic constant C₁₂": 121, "elastic constant C₁₃": 76.9, "elastic constant C₃₃": 510, "elastic constant C₄₄": 153, "elastic constant C₆₆": 180}, "details": {"elastic constant C₁₁": "with a, b and c as the axes of 4.99, 5.76 and 4.69 Å", "elastic constant C₁₂": "with a, b and c as the axes of 4.99, 5.76 and 4.69 Å", "elastic constant C₁₃": "with a, b and c as the axes of 4.99, 5.76 and 4.69 Å", "elastic constant C₃₃": "with a, b and c as the axes of 4.99, 5.76 and 4.69 Å", "elastic constant C₄₄": "with a, b and c as the axes of 4.99, 5.76 and 4.69 Å", "elastic constant C₆₆": "with a, b and c as the axes of 4.99, 5.76 and 4.69 Å"}}, {"method": "vdW-DF2", "program": "VASP 6.6.1", "structure_from": "vdW-DF2", "calculation": "small strains", "values": {"bulk modulus": 207, "isotropic shear modulus": 178, "isotropic Young's modulus": 415, "isotropic Poisson's ratio": 0.166, "elastic constant C₁₁": 477, "elastic constant C₁₂": 101, "elastic constant C₁₃": 60.2, "elastic constant C₃₃": 494, "elastic constant C₄₄": 159, "elastic constant C₆₆": 186}, "details": {"elastic constant C₁₁": "with a, b and c as the axes of 5.04, 5.83 and 4.75 Å", "elastic constant C₁₂": "with a, b and c as the axes of 5.04, 5.83 and 4.75 Å", "elastic constant C₁₃": "with a, b and c as the axes of 5.04, 5.83 and 4.75 Å", "elastic constant C₃₃": "with a, b and c as the axes of 5.04, 5.83 and 4.75 Å", "elastic constant C₄₄": "with a, b and c as the axes of 5.04, 5.83 and 4.75 Å", "elastic constant C₆₆": "with a, b and c as the axes of 5.04, 5.83 and 4.75 Å"}}, {"method": "vdW-DF3-opt2", "program": "VASP 6.6.1", "structure_from": "vdW-DF3-opt2", "calculation": "small strains", "values": {"bulk modulus": 226, "isotropic shear modulus": 177, "isotropic Young's modulus": 421, "isotropic Poisson's ratio": 0.19, "elastic constant C₁₁": 501, "elastic constant C₁₂": 122, "elastic constant C₁₃": 77.0, "elastic constant C₃₃": 519, "elastic constant C₄₄": 156, "elastic constant C₆₆": 184}, "details": {"elastic constant C₁₁": "with a, b and c as the axes of 4.98, 5.75 and 4.69 Å", "elastic constant C₁₂": "with a, b and c as the axes of 4.98, 5.75 and 4.69 Å", "elastic constant C₁₃": "with a, b and c as the axes of 4.98, 5.75 and 4.69 Å", "elastic constant C₃₃": "with a, b and c as the axes of 4.98, 5.75 and 4.69 Å", "elastic constant C₄₄": "with a, b and c as the axes of 4.98, 5.75 and 4.69 Å", "elastic constant C₆₆": "with a, b and c as the axes of 4.98, 5.75 and 4.69 Å"}}], "meta-GGAs": [{"method": "LAK", "program": "VASP 6.6.1", "structure_from": "LAK", "calculation": "small strains", "values": {"bulk modulus": 231, "isotropic shear modulus": 194, "isotropic Young's modulus": 455, "isotropic Poisson's ratio": 0.172, "elastic constant C₁₁": 531, "elastic constant C₁₂": 115, "elastic constant C₁₃": 71.1, "elastic constant C₃₃": 542, "elastic constant C₄₄": 174, "elastic constant C₆₆": 203}, "details": {"elastic constant C₁₁": "with a, b and c as the axes of 4.98, 5.76 and 4.68 Å", "elastic constant C₁₂": "with a, b and c as the axes of 4.98, 5.76 and 4.68 Å", "elastic constant C₁₃": "with a, b and c as the axes of 4.98, 5.76 and 4.68 Å", "elastic constant C₃₃": "with a, b and c as the axes of 4.98, 5.76 and 4.68 Å", "elastic constant C₄₄": "with a, b and c as the axes of 4.98, 5.76 and 4.68 Å", "elastic constant C₆₆": "with a, b and c as the axes of 4.98, 5.76 and 4.68 Å"}}, {"method": "MS2", "program": "VASP 6.6.1", "structure_from": "MS2", "calculation": "small strains", "values": {"bulk modulus": 237, "isotropic shear modulus": 185, "isotropic Young's modulus": 441, "isotropic Poisson's ratio": 0.19, "elastic constant C₁₁": 526, "elastic constant C₁₂": 126, "elastic constant C₁₃": 82.2, "elastic constant C₃₃": 544, "elastic constant C₄₄": 164, "elastic constant C₆₆": 192}, "details": {"elastic constant C₁₁": "with a, b and c as the axes of 4.96, 5.73 and 4.67 Å", "elastic constant C₁₂": "with a, b and c as the axes of 4.96, 5.73 and 4.67 Å", "elastic constant C₁₃": "with a, b and c as the axes of 4.96, 5.73 and 4.67 Å", "elastic constant C₃₃": "with a, b and c as the axes of 4.96, 5.73 and 4.67 Å", "elastic constant C₄₄": "with a, b and c as the axes of 4.96, 5.73 and 4.67 Å", "elastic constant C₆₆": "with a, b and c as the axes of 4.96, 5.73 and 4.67 Å"}}, {"method": "OFR2", "program": "VASP 6.6.1", "structure_from": "OFR2", "calculation": "small strains", "values": {"bulk modulus": 224, "isotropic shear modulus": 174, "isotropic Young's modulus": 415, "isotropic Poisson's ratio": 0.192, "elastic constant C₁₁": 495, "elastic constant C₁₂": 122, "elastic constant C₁₃": 77.6, "elastic constant C₃₃": 513, "elastic constant C₄₄": 154, "elastic constant C₆₆": 182}, "details": {"elastic constant C₁₁": "with a, b and c as the axes of 4.98, 5.76 and 4.69 Å", "elastic constant C₁₂": "with a, b and c as the axes of 4.98, 5.76 and 4.69 Å", "elastic constant C₁₃": "with a, b and c as the axes of 4.98, 5.76 and 4.69 Å", "elastic constant C₃₃": "with a, b and c as the axes of 4.98, 5.76 and 4.69 Å", "elastic constant C₄₄": "with a, b and c as the axes of 4.98, 5.76 and 4.69 Å", "elastic constant C₆₆": "with a, b and c as the axes of 4.98, 5.76 and 4.69 Å"}}, {"method": "revTPSS", "program": "VASP 6.6.1", "structure_from": "revTPSS", "calculation": "small strains", "values": {"bulk modulus": 226, "isotropic shear modulus": 173, "isotropic Young's modulus": 414, "isotropic Poisson's ratio": 0.195, "elastic constant C₁₁": 496, "elastic constant C₁₂": 124, "elastic constant C₁₃": 79.6, "elastic constant C₃₃": 517, "elastic constant C₄₄": 153, "elastic constant C₆₆": 180}, "details": {"elastic constant C₁₁": "with a, b and c as the axes of 4.99, 5.76 and 4.69 Å", "elastic constant C₁₂": "with a, b and c as the axes of 4.99, 5.76 and 4.69 Å", "elastic constant C₁₃": "with a, b and c as the axes of 4.99, 5.76 and 4.69 Å", "elastic constant C₃₃": "with a, b and c as the axes of 4.99, 5.76 and 4.69 Å", "elastic constant C₄₄": "with a, b and c as the axes of 4.99, 5.76 and 4.69 Å", "elastic constant C₆₆": "with a, b and c as the axes of 4.99, 5.76 and 4.69 Å"}}, {"method": "r²SCAN", "program": "our DFT code", "structure_from": "r²SCAN", "calculation": "small strains", "values": {"bulk modulus": 236, "isotropic shear modulus": 188, "isotropic Young's modulus": 446, "isotropic Poisson's ratio": 0.185, "elastic constant C₁₁": 527, "elastic constant C₁₂": 125, "elastic constant C₁₃": 79.3, "elastic constant C₃₃": 542, "elastic constant C₄₄": 168, "elastic constant C₆₆": 196}, "details": {"elastic constant C₁₁": "with a, b and c as the axes of 4.97, 5.74 and 4.67 Å", "elastic constant C₁₂": "with a, b and c as the axes of 4.97, 5.74 and 4.67 Å", "elastic constant C₁₃": "with a, b and c as the axes of 4.97, 5.74 and 4.67 Å", "elastic constant C₃₃": "with a, b and c as the axes of 4.97, 5.74 and 4.67 Å", "elastic constant C₄₄": "with a, b and c as the axes of 4.97, 5.74 and 4.67 Å", "elastic constant C₆₆": "with a, b and c as the axes of 4.97, 5.74 and 4.67 Å"}, "vCPU_hours": 0.21, "longest_run": "Our DFT code, r²SCAN relaxation in a fixed cell for the elastic constants (16 atoms, 150 k-points, 4 steps): 16 s on 4 vCPUs (Intel Xeon 6975P-C)"}, {"method": "r²SCAN", "program": "VASP 6.6.1", "structure_from": "r²SCAN", "calculation": "small strains", "values": {"bulk modulus": 235, "isotropic shear modulus": 187, "isotropic Young's modulus": 444, "isotropic Poisson's ratio": 0.185, "elastic constant C₁₁": 524, "elastic constant C₁₂": 123, "elastic constant C₁₃": 79.4, "elastic constant C₃₃": 541, "elastic constant C₄₄": 167, "elastic constant C₆₆": 195}, "details": {"elastic constant C₁₁": "with a, b and c as the axes of 4.97, 5.75 and 4.68 Å", "elastic constant C₁₂": "with a, b and c as the axes of 4.97, 5.75 and 4.68 Å", "elastic constant C₁₃": "with a, b and c as the axes of 4.97, 5.75 and 4.68 Å", "elastic constant C₃₃": "with a, b and c as the axes of 4.97, 5.75 and 4.68 Å", "elastic constant C₄₄": "with a, b and c as the axes of 4.97, 5.75 and 4.68 Å", "elastic constant C₆₆": "with a, b and c as the axes of 4.97, 5.75 and 4.68 Å"}}, {"method": "r²SCAN+D3", "program": "our DFT code", "structure_from": "r²SCAN+D3", "calculation": "small strains", "values": {"bulk modulus": 241, "isotropic shear modulus": 191, "isotropic Young's modulus": 452, "isotropic Poisson's ratio": 0.187, "elastic constant C₁₁": 536, "elastic constant C₁₂": 129, "elastic constant C₁₃": 81.0, "elastic constant C₃₃": 553, "elastic constant C₄₄": 170, "elastic constant C₆₆": 198}, "details": {"elastic constant C₁₁": "with a, b and c as the axes of 4.95, 5.72 and 4.66 Å", "elastic constant C₁₂": "with a, b and c as the axes of 4.95, 5.72 and 4.66 Å", "elastic constant C₁₃": "with a, b and c as the axes of 4.95, 5.72 and 4.66 Å", "elastic constant C₃₃": "with a, b and c as the axes of 4.95, 5.72 and 4.66 Å", "elastic constant C₄₄": "with a, b and c as the axes of 4.95, 5.72 and 4.66 Å", "elastic constant C₆₆": "with a, b and c as the axes of 4.95, 5.72 and 4.66 Å"}, "vCPU_hours": 0.35, "longest_run": "Our DFT code, r²SCAN+D3 relaxation in a fixed cell for the elastic constants (16 atoms, 150 k-points, 4 steps): 21 s on 16 vCPUs (Intel Xeon)"}, {"method": "r²SCAN+D4", "program": "our DFT code", "structure_from": "r²SCAN+D4", "calculation": "small strains", "values": {"bulk modulus": 240, "isotropic shear modulus": 191, "isotropic Young's modulus": 452, "isotropic Poisson's ratio": 0.186, "elastic constant C₁₁": 535, "elastic constant C₁₂": 127, "elastic constant C₁₃": 80.2, "elastic constant C₃₃": 552, "elastic constant C₄₄": 170, "elastic constant C₆₆": 198}, "details": {"elastic constant C₁₁": "with a, b and c as the axes of 4.96, 5.72 and 4.66 Å", "elastic constant C₁₂": "with a, b and c as the axes of 4.96, 5.72 and 4.66 Å", "elastic constant C₁₃": "with a, b and c as the axes of 4.96, 5.72 and 4.66 Å", "elastic constant C₃₃": "with a, b and c as the axes of 4.96, 5.72 and 4.66 Å", "elastic constant C₄₄": "with a, b and c as the axes of 4.96, 5.72 and 4.66 Å", "elastic constant C₆₆": "with a, b and c as the axes of 4.96, 5.72 and 4.66 Å"}, "vCPU_hours": 0.4, "longest_run": "Our DFT code, r²SCAN+D4 relaxation in a fixed cell for the elastic constants (16 atoms, 150 k-points, 4 steps): 22 s on 16 vCPUs (Intel Xeon)"}, {"method": "r²SCAN+rVV10", "program": "our DFT code", "structure_from": "r²SCAN+rVV10", "calculation": "small strains", "values": {"bulk modulus": 238, "isotropic shear modulus": 188, "isotropic Young's modulus": 447, "isotropic Poisson's ratio": 0.187, "elastic constant C₁₁": 530, "elastic constant C₁₂": 127, "elastic constant C₁₃": 80.6, "elastic constant C₃₃": 546, "elastic constant C₄₄": 167, "elastic constant C₆₆": 196}, "details": {"elastic constant C₁₁": "with a, b and c as the axes of 4.96, 5.73 and 4.67 Å", "elastic constant C₁₂": "with a, b and c as the axes of 4.96, 5.73 and 4.67 Å", "elastic constant C₁₃": "with a, b and c as the axes of 4.96, 5.73 and 4.67 Å", "elastic constant C₃₃": "with a, b and c as the axes of 4.96, 5.73 and 4.67 Å", "elastic constant C₄₄": "with a, b and c as the axes of 4.96, 5.73 and 4.67 Å", "elastic constant C₆₆": "with a, b and c as the axes of 4.96, 5.73 and 4.67 Å"}, "vCPU_hours": 0.2, "H100_GPU_hours": 0.0029, "longest_run": "Our DFT code, r²SCAN+rVV10 relaxation in a fixed cell for the elastic constants (16 atoms, 150 k-points, 5 steps): 28 s on 16 vCPUs (AMD EPYC 7R43)"}, {"method": "r²SCAN, Reuss's bound at 300 K", "program": "Our DFT code; the learned potential PET-OMAD; the learned potential PET-MAD; the learned potential PET-OMat", "structure_from": "r²SCAN", "calculation": "quasi-harmonic phonons", "notes": ["Learned potentials only chose its wavevectors and screened its stability."], "values": {"bulk modulus": 227}, "details": {"bulk modulus": "and 235.7 at 0 K without vibrations"}, "vCPU_hours": 1.9, "longest_run": "Our DFT code, r²SCAN single point (16 atoms, 160 k-points): 21 s on 4 vCPUs (AMD EPYC)"}, {"method": "SCAN", "program": "VASP 6.6.1", "structure_from": "SCAN", "calculation": "small strains", "values": {"bulk modulus": 237, "isotropic shear modulus": 190, "isotropic Young's modulus": 450, "isotropic Poisson's ratio": 0.184, "elastic constant C₁₁": 532, "elastic constant C₁₂": 124, "elastic constant C₁₃": 78.5, "elastic constant C₃₃": 545, "elastic constant C₄₄": 169, "elastic constant C₆₆": 198}, "details": {"elastic constant C₁₁": "with a, b and c as the axes of 4.96, 5.73 and 4.67 Å", "elastic constant C₁₂": "with a, b and c as the axes of 4.96, 5.73 and 4.67 Å", "elastic constant C₁₃": "with a, b and c as the axes of 4.96, 5.73 and 4.67 Å", "elastic constant C₃₃": "with a, b and c as the axes of 4.96, 5.73 and 4.67 Å", "elastic constant C₄₄": "with a, b and c as the axes of 4.96, 5.73 and 4.67 Å", "elastic constant C₆₆": "with a, b and c as the axes of 4.96, 5.73 and 4.67 Å"}}], "hybrid functionals": [{"method": "B3LYP", "program": "our DFT code", "structure_from": "B3LYP", "calculation": "small strains in a hybrid", "notes": ["Our DFT code strained the relaxed crystal in B3LYP. Its stresses are corrected for a coarse k-mesh by runs of r²SCAN."], "values": {"bulk modulus": 230, "isotropic shear modulus": 189, "isotropic Young's modulus": 446, "isotropic Poisson's ratio": 0.177, "elastic constant C₁₁": 522, "elastic constant C₁₂": 116, "elastic constant C₁₃": 74.6, "elastic constant C₃₃": 533, "elastic constant C₄₄": 171, "elastic constant C₆₆": 197}, "details": {"elastic constant C₁₁": "with a, b and c as the axes of 4.99, 5.76 and 4.69 Å", "elastic constant C₁₂": "with a, b and c as the axes of 4.99, 5.76 and 4.69 Å", "elastic constant C₁₃": "with a, b and c as the axes of 4.99, 5.76 and 4.69 Å", "elastic constant C₃₃": "with a, b and c as the axes of 4.99, 5.76 and 4.69 Å", "elastic constant C₄₄": "with a, b and c as the axes of 4.99, 5.76 and 4.69 Å", "elastic constant C₆₆": "with a, b and c as the axes of 4.99, 5.76 and 4.69 Å"}, "vCPU_hours": 0.81, "longest_run": "Our DFT code, r²SCAN relaxation in a fixed cell for the elastic constants (16 atoms, 150 k-points, 5 steps): 22 s on 16 vCPUs (Intel Xeon)"}, {"method": "HSE06", "program": "our DFT code", "structure_from": "HSE06", "calculation": "small strains in HSE06", "notes": ["Our DFT code strained the relaxed crystal in HSE06. Its stresses are corrected for a coarse k-mesh by runs of r²SCAN."], "values": {"bulk modulus": 240, "isotropic shear modulus": 188, "isotropic Young's modulus": 446, "isotropic Poisson's ratio": 0.19, "elastic constant C₁₁": 530, "elastic constant C₁₂": 129, "elastic constant C₁₃": 84.7, "elastic constant C₃₃": 544, "elastic constant C₄₄": 168, "elastic constant C₆₆": 194}, "details": {"elastic constant C₁₁": "with a, b and c as the axes of 4.96, 5.73 and 4.66 Å", "elastic constant C₁₂": "with a, b and c as the axes of 4.96, 5.73 and 4.66 Å", "elastic constant C₁₃": "with a, b and c as the axes of 4.96, 5.73 and 4.66 Å", "elastic constant C₃₃": "with a, b and c as the axes of 4.96, 5.73 and 4.66 Å", "elastic constant C₄₄": "with a, b and c as the axes of 4.96, 5.73 and 4.66 Å", "elastic constant C₆₆": "with a, b and c as the axes of 4.96, 5.73 and 4.66 Å"}, "vCPU_hours": 0.59, "longest_run": "Our DFT code, r²SCAN relaxation in a fixed cell for the elastic constants (16 atoms, 150 k-points, 5 steps): 43 s on 4 vCPUs (Intel Xeon Platinum 8259CL)"}, {"method": "HSE06+D3", "program": "our DFT code", "structure_from": "HSE06+D3", "calculation": "small strains in HSE06", "notes": ["Our DFT code strained the relaxed crystal in HSE06+D3. Its stresses are corrected for a coarse k-mesh by runs of r²SCAN+rVV10."], "values": {"bulk modulus": 250, "isotropic shear modulus": 192, "isotropic Young's modulus": 460, "isotropic Poisson's ratio": 0.194, "elastic constant C₁₁": 548, "elastic constant C₁₂": 138, "elastic constant C₁₃": 89.2, "elastic constant C₃₃": 566, "elastic constant C₄₄": 171, "elastic constant C₆₆": 199}, "details": {"elastic constant C₁₁": "with a, b and c as the axes of 4.93, 5.68 and 4.62 Å", "elastic constant C₁₂": "with a, b and c as the axes of 4.93, 5.68 and 4.62 Å", "elastic constant C₁₃": "with a, b and c as the axes of 4.93, 5.68 and 4.62 Å", "elastic constant C₃₃": "with a, b and c as the axes of 4.93, 5.68 and 4.62 Å", "elastic constant C₄₄": "with a, b and c as the axes of 4.93, 5.68 and 4.62 Å", "elastic constant C₆₆": "with a, b and c as the axes of 4.93, 5.68 and 4.62 Å"}, "vCPU_hours": 0.78, "longest_run": "Our DFT code, r²SCAN+rVV10 single point for the elastic constants (16 atoms, 150 k-points): 25 s on 4 vCPUs (AMD EPYC)"}, {"method": "HSEsol", "program": "our DFT code", "structure_from": "HSEsol", "calculation": "small strains in a hybrid", "notes": ["Our DFT code strained the relaxed crystal in HSEsol. Its stresses are corrected for a coarse k-mesh by runs of r²SCAN."], "values": {"bulk modulus": 245, "isotropic shear modulus": 188, "isotropic Young's modulus": 450, "isotropic Poisson's ratio": 0.194, "elastic constant C₁₁": 537, "elastic constant C₁₂": 134, "elastic constant C₁₃": 88.5, "elastic constant C₃₃": 553, "elastic constant C₄₄": 168, "elastic constant C₆₆": 195}, "details": {"elastic constant C₁₁": "with a, b and c as the axes of 4.95, 5.71 and 4.64 Å", "elastic constant C₁₂": "with a, b and c as the axes of 4.95, 5.71 and 4.64 Å", "elastic constant C₁₃": "with a, b and c as the axes of 4.95, 5.71 and 4.64 Å", "elastic constant C₃₃": "with a, b and c as the axes of 4.95, 5.71 and 4.64 Å", "elastic constant C₄₄": "with a, b and c as the axes of 4.95, 5.71 and 4.64 Å", "elastic constant C₆₆": "with a, b and c as the axes of 4.95, 5.71 and 4.64 Å"}, "vCPU_hours": 1.9, "longest_run": "Our DFT code, HSEsol relaxation in a fixed cell for the elastic constants (16 atoms, 36 k-points, 3 steps): 59 s on 16 vCPUs (AMD EPYC)"}, {"method": "PBE0", "program": "our DFT code", "structure_from": "PBE0", "calculation": "small strains in a hybrid", "notes": ["Our DFT code strained the relaxed crystal in PBE0. Its stresses are corrected for a coarse k-mesh by runs of r²SCAN."], "values": {"bulk modulus": 240, "isotropic shear modulus": 188, "isotropic Young's modulus": 447, "isotropic Poisson's ratio": 0.19, "elastic constant C₁₁": 530, "elastic constant C₁₂": 129, "elastic constant C₁₃": 84.7, "elastic constant C₃₃": 545, "elastic constant C₄₄": 168, "elastic constant C₆₆": 195}, "details": {"elastic constant C₁₁": "with a, b and c as the axes of 4.96, 5.73 and 4.66 Å", "elastic constant C₁₂": "with a, b and c as the axes of 4.96, 5.73 and 4.66 Å", "elastic constant C₁₃": "with a, b and c as the axes of 4.96, 5.73 and 4.66 Å", "elastic constant C₃₃": "with a, b and c as the axes of 4.96, 5.73 and 4.66 Å", "elastic constant C₄₄": "with a, b and c as the axes of 4.96, 5.73 and 4.66 Å", "elastic constant C₆₆": "with a, b and c as the axes of 4.96, 5.73 and 4.66 Å"}, "vCPU_hours": 0.73, "longest_run": "Our DFT code, r²SCAN single point for the elastic constants (16 atoms, 150 k-points): 18 s on 4 vCPUs (AMD EPYC)"}, {"method": "r²SCAN0", "program": "our DFT code", "structure_from": "r²SCAN0", "calculation": "small strains in a hybrid", "notes": ["Our DFT code strained the relaxed crystal in r²SCAN0. Its stresses are corrected for a coarse k-mesh by runs of r²SCAN."], "values": {"bulk modulus": 248, "isotropic shear modulus": 196, "isotropic Young's modulus": 466, "isotropic Poisson's ratio": 0.187, "elastic constant C₁₁": 552, "elastic constant C₁₂": 132, "elastic constant C₁₃": 85.3, "elastic constant C₃₃": 567, "elastic constant C₄₄": 176, "elastic constant C₆₆": 204}, "details": {"elastic constant C₁₁": "with a, b and c as the axes of 4.95, 5.71 and 4.65 Å", "elastic constant C₁₂": "with a, b and c as the axes of 4.95, 5.71 and 4.65 Å", "elastic constant C₁₃": "with a, b and c as the axes of 4.95, 5.71 and 4.65 Å", "elastic constant C₃₃": "with a, b and c as the axes of 4.95, 5.71 and 4.65 Å", "elastic constant C₄₄": "with a, b and c as the axes of 4.95, 5.71 and 4.65 Å", "elastic constant C₆₆": "with a, b and c as the axes of 4.95, 5.71 and 4.65 Å"}, "vCPU_hours": 1.0, "longest_run": "Our DFT code, r²SCAN0 relaxation in a fixed cell for the elastic constants (16 atoms, 36 k-points, 3 steps): 32 s on 16 vCPUs (Intel Xeon)"}, {"method": "r²SCANh", "program": "our DFT code", "structure_from": "r²SCANh", "calculation": "small strains in a hybrid", "notes": ["Our DFT code strained the relaxed crystal in r²SCANh. Its stresses are corrected for a coarse k-mesh by runs of r²SCAN."], "values": {"bulk modulus": 241, "isotropic shear modulus": 192, "isotropic Young's modulus": 454, "isotropic Poisson's ratio": 0.186, "elastic constant C₁₁": 538, "elastic constant C₁₂": 128, "elastic constant C₁₃": 81.8, "elastic constant C₃₃": 552, "elastic constant C₄₄": 171, "elastic constant C₆₆": 199}, "details": {"elastic constant C₁₁": "with a, b and c as the axes of 4.96, 5.73 and 4.66 Å", "elastic constant C₁₂": "with a, b and c as the axes of 4.96, 5.73 and 4.66 Å", "elastic constant C₁₃": "with a, b and c as the axes of 4.96, 5.73 and 4.66 Å", "elastic constant C₃₃": "with a, b and c as the axes of 4.96, 5.73 and 4.66 Å", "elastic constant C₄₄": "with a, b and c as the axes of 4.96, 5.73 and 4.66 Å", "elastic constant C₆₆": "with a, b and c as the axes of 4.96, 5.73 and 4.66 Å"}, "vCPU_hours": 0.75, "longest_run": "Our DFT code, r²SCAN single point for the elastic constants (16 atoms, 150 k-points): 18 s on 4 vCPUs (AMD EPYC)"}], "the RPA": [{"method": "RPA", "program": "VASP 6.6.1; our DFT code", "structure_from": "r²SCAN", "calculation": "the RPA on the bulk modulus", "uncertainty_of_the_calculation": {"bulk modulus": 10}, "values": {"bulk modulus": 237}}], "quantum Monte Carlo and coupled clusters": [{"method": "AFQMC, under hydrostatic pressure", "program": "Our DFT code; VASP 6.6.1", "structure_from": "r²SCAN", "calculation": "AFQMC on the volume", "qualified_as": {"bulk modulus": "in a supercell of 16 atoms, carried to the infinite crystal by the RPA"}, "uncertainty_of_the_calculation": {"bulk modulus": 15}, "notes": ["Our DFT code calculated the energy by auxiliary-field quantum Monte Carlo (AFQMC) at 7.54, 8.33 and 9.21 Å³ per atom, in a supercell of 16 atoms at one k-point, with a basis made from PBEsol's orbitals. VASP carried it to the infinite crystal by the random-phase approximation (RPA) on Hartree–Fock orbitals. The cell's shape changes as it does under a slight pressure in r²SCAN. At each volume, r²SCAN relaxed the atoms."], "values": {"bulk modulus": 233}}]}}